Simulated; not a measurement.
{"formula": "La2RuIrGe4", "space_group": "Amm2", "property": "relaxed structure and formation energy", "method": {"name": "r²SCAN", "program": "dft", "known_error": "On alloys and other crystals with few anions or none in our tests, it missed measured formation enthalpies by 0.05 eV per atom and volumes by 1.5% on average. Its competing phases and elements may have used any of our builds. Put on one zero, their energies agreed within 0.13 meV per atom in nine of ten, but about one magnetic run in fifty ended in another state."}, "notes": ["A learned potential took the relaxation's first steps, and DFT finished it. No distortion of lower symmetry was looked for, except any that an order of spins or orbitals brings, so the crystal may be unstable against one.", "The values with spin–orbit coupling rest on a further run, with no atom moved. All the others leave it out.", "The hull is built from a list of measured and predicted phases of these elements, in the same method. Most of those were relaxed by a learned potential and then loosely by DFT, which in a few left the potential's cell as it was.", "In our tests the cohesive energies of 22 transition metals missed by 0.4 eV per atom on average, and a compound carries its elements' errors in proportion.", "The states at the Fermi level are averaged over about 0.1 eV.", "A label such as La1 counts that element's sites, in the structure's order.", "The formation energy is relative to double hcp La, hcp Ru, fcc Ir and diamond Ge.", "Our list of phases has no other structure of this formula, so none was compared."], "values": {"formation_energy_eV_per_atom": -0.788, "energy_above_hull_meV_per_atom": 38, "cohesive_energy_eV_per_atom": 5.39, "band_gap_eV": 0.0, "states_at_fermi_level_per_eV_per_atom": 0.55, "unenhanced_sommerfeld_coefficient_mJ_per_K2_per_mol_of_atoms": 1.29, "density_g_per_cm3": 8.58, "volume_Å3_per_atom": 20.85, "magnetic_order": "none", "formation_energy_with_spin_orbit_eV_per_atom": -0.787, "band_gap_with_spin_orbit_eV": 0.0, "states_at_fermi_level_with_spin_orbit_per_eV_per_atom": 0.54, "dimensions_of_bonding": 3, "is_polar": true, "nearest_neighbours_Å": {"Ru–Ge": 2.39, "Ir–Ge": 2.41, "La–Ge": 3.26}, "neighbours": {"La1": "10 Ge at 3.29 to 3.42 Å and 4 Ir at 3.34 Å", "La2": "10 Ge at 3.26 to 3.40 Å and 4 Ru at 3.34 Å", "Ru": "5 Ge (1 at 2.39, 2 at 2.49 and 2 at 2.50 Å) and 4 La at 3.34 Å", "Ir": "5 Ge (1 at 2.41, 2 at 2.51 and 2 at 2.53 Å) and 4 La at 3.34 Å", "Ge1 and Ge4": "2 Ru at 2.49 to 2.50 Å, 2 Ir at 2.51 to 2.53 Å, 4 Ge at 3.10 Å and 4 La at 3.26 to 3.31 Å", "Ge2": "1 Ru at 2.39 Å, 2 Ge at 2.61 Å and 6 La (4 at 3.31 and 2 at 3.42 Å)", "Ge3": "1 Ir at 2.41 Å, 2 Ge at 2.61 Å and 6 La (4 at 3.32 and 2 at 3.40 Å)"}, "shortest_distances_of_other_pairs_Å": {"Ru–Ir": 3.94}, "lowest_mixture_of_other_formulas": [{"formula": "LaIrGe2", "space_group": "Cmcm", "share_of_atoms": 0.417, "formation_energy_eV_per_atom": -0.896, "structure_is_by_analogy": true}, {"formula": "LaRu2Ge2", "space_group": "I4/mmm", "share_of_atoms": 0.312, "formation_energy_eV_per_atom": -0.738, "structure_is_from": "the Materials Project"}, {"formula": "La3Ge5", "space_group": "Fdd2", "share_of_atoms": 0.167, "formation_energy_eV_per_atom": -0.855, "structure_is_from": "the Materials Project"}, {"formula": "LaIrGe3", "space_group": "I4mm", "share_of_atoms": 0.104, "formation_energy_eV_per_atom": -0.774, "structure_is_from": "the Materials Project"}], "energy_above_that_mixture_meV_per_atom": 38}, "structure": {"cell": {"a": 4.368, "b": 4.409, "c": 17.319}, "sites": [["La", "2a", 0, 0, 0], ["La", "2b", 0.5, 0, 0.2179], ["Ru", "2a", 0, 0, 0.7889], ["Ir", "2b", 0.5, 0, 0.4291], ["Ge", "2a", 0, 0, 0.3575], ["Ge", "2a", 0, 0, 0.6507], ["Ge", "2b", 0.5, 0, 0.5681], ["Ge", "2b", 0.5, 0, 0.8579]], "relaxed_in": "r²SCAN", "before_relaxation": {"source": "a calculated one from the Open Quantum Materials Database", "space_group": "Amm2", "cell": {"a": 4.397, "b": 4.403, "c": 17.405}, "sites": [["La", "2a", 0, 0, 0], ["La", "2b", 0.5, 0, 0.2174], ["Ru", "2a", 0, 0, 0.7882], ["Ir", "2b", 0.5, 0, 0.4295], ["Ge", "2a", 0, 0, 0.3576], ["Ge", "2a", 0, 0, 0.6496], ["Ge", "2b", 0.5, 0, 0.5687], ["Ge", "2b", 0.5, 0, 0.8576]]}}, "notes_on_the_results": {"notes": ["No lower state came from starting with parallel or opposed spins."]}, "run_times": {"relaxation_and_ground_state": ["The learned potential PET-MAD, first guess at the structure, which DFT may not use (8 atoms): 14 s on 4 vCPUs (AMD EPYC).", "r²SCAN single point, 8 runs (8 atoms): from 8 s (216 k-points, light settings) to 32 s (512 k-points) on 4 vCPUs (AMD EPYC), summing to 2.5 min.", "r²SCAN single point, 4 runs (16 atoms, spin-polarised, light settings): from 18 s (98 k-points) to 31 s (120 k-points) on 16 vCPUs (AMD EPYC), summing to 93 s.", "r²SCAN relaxation, 2 runs (8 atoms): 16 s (280 k-points, 6 steps) and 25 s (512 k-points, 5 steps) on 16 vCPUs (AMD EPYC).", "r²SCAN single point with band energies (8 atoms, 270 k-points, bands at 238 k-points): 16 s on 16 vCPUs (AMD EPYC).", "r²SCAN single point with density of states (8 atoms, 140 k-points, 1,120-point k-mesh for the density of states): 12 s on 16 vCPUs (AMD EPYC).", "r²SCAN+SOC single point with density of states (8 atoms, 140 k-points, 1,120-point k-mesh for the density of states): 39 s on 16 vCPUs (AMD EPYC).", "Together these used 64 vCPU-minutes."]}}